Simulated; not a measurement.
{"formula": "Cu2InBSe4", "space_group": "I-4", "property": "Pockels effect", "method": {"name": "r²SCAN perturbation theory for χ⁽²⁾, the Raman tensors, the Born charges and the vibrations at Γ, in a clamped cell at 0 K and at low optical frequency", "program": "The DFT code, with our own scripts for combining those by Veithen, Gonze and Ghosez's formula", "known_error": "In our tests on three crystals whose gaps in r²SCAN are under 1.5 eV, CdSe's r was 0.9 times the measured one, GaAs's 1.4 times, and CuCl's had the wrong sign."}, "notes": ["r is in Voigt's notation, with x, y and z along a, b and c. Symmetry gives the entries that aren't listed, and all change sign in the inverted crystal.", "Each largest value is over all polarisations of the light and directions of the field. The field's sense, which isn't given, is the one that makes r positive, and its parts' signs follow that.", "A field E changes the refractive index n by −n³rE/2.", "Copper's filled 3d levels lie too high in r²SCAN, which often makes the gap far too narrow, so the electrons' response may be several times too large.", "The remaining notes are on the crystal's structure and ground state.", "r²SCAN puts Cu's and Ag's filled d levels too high, so such a compound's gap is typically 0.6 to 1.1 eV too narrow, and can close."], "values": {"largest_r_pm_per_V": 4.63, "largest_n3r_pm_per_V": 132, "largest_n3r_over_the_permittivity_along_the_field_pm_per_V": 11.2, "of_the_largest_r": {"light_polarised": "at θ = 51° from z and φ = 5° from x", "field": "at θ = 62° from z and φ = 19° from x", "electrons_part_pm_per_V": 4.36, "ions_part_pm_per_V": 0.27, "clamped_permittivity_along_the_field": 11.8, "vibrations_that_give_most": [{"frequency_cm-1": 147, "part_pm_per_V": 0.44, "kinetic_energy": "56% on Cu and 38% on Se"}, {"frequency_cm-1": 104, "part_pm_per_V": 0.11, "kinetic_energy": "44% on Cu, 28% on In and 26% on Se"}, {"frequency_cm-1": 519, "part_pm_per_V": -0.1, "kinetic_energy": "95% on B"}]}, "r_pm_per_V": {"r51": 3.81, "r13": 3.51, "r41": 1.75, "r63": 0.65}, "electrons_parts_pm_per_V": {"r51": 3.8, "r13": 3.85, "r41": 0.73, "r63": 0.74}, "ions_parts_pm_per_V": {"r51": 0.01, "r13": -0.34, "r41": 1.02, "r63": -0.09}, "refractive_indices_for_light_polarised": {"across c": 3.047, "along c": 3.068}}, "structure": {"cell": {"a": 5.515, "c": 10.827}, "sites": [["Cu", "2a", 0, 0, 0], ["Cu", "2c", 0, 0.5, 0.25], ["In", "2b", 0, 0, 0.5], ["B", "2d", 0, 0.5, 0.75], ["Se", "8g", 0.2059, 0.2615, 0.8579]], "relaxed_in": "r²SCAN", "starting_structure": "a calculated one from the Open Quantum Materials Database"}, "ground_state": {"method": "r²SCAN", "program": "dft", "energy_above_hull_meV_per_atom": 51, "magnetic_order": "none"}, "notes_on_the_results": {"notes": ["The electrons' response keeps r²SCAN's own gap, which is about 1.0 eV on its k-mesh, though a mesh can miss the band edges. The cell is clamped, as above its acoustic resonances, so the part that a piezoelectric strain adds is left out.", "The product n³r is largest for about the same light and field as r.", "The ratio of n³r to the clamped permittivity along the field is largest for about the same light and field as r."]}, "run_times": {"this_property": ["r²SCAN DFPT Raman tensors and χ⁽²⁾ with their ground state (8 atoms, 4×4×4 k-mesh, 10×10×10 k-mesh for the density and further k-points of its own for the field's response): 18 min on 16 vCPUs (AMD EPYC).", "r²SCAN DFPT Γ-point phonons, permittivity and Born charges with their ground state (8 atoms, 128 k-points, 432-point k-mesh for the density and further k-points of its own for the field's response): 2.2 min on 16 vCPUs (AMD EPYC).", "Together these used 5.3 vCPU-hours."]}}